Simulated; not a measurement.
{"formula": "RuSe2", "space_group": "Pa-3", "property": "relaxed structure and ground state", "method": {"name": "r²SCAN", "program": "ABINIT 10.8.3", "in_general": "The crystal is relaxed with density functional theory in ABINIT, a plane-wave PAW code, using r²SCAN, a meta-GGA functional, with spin. DFT starts from a learned potential's guess (PET-MAD or PET-OMat) where that lies near the starting structure, and from the starting structure too where the guess goes far. A few collinear magnetic orders are tried wherever a moment survives, and the relaxation keeps the starting symmetry unless such an order lowers it. All this is at 0 K, for perfectly ordered crystals, without zero-point energy, spin–orbit coupling, a Hubbard U or long-range dispersion forces. ABINIT's PAW files are the JTH set, which was made with PBE."}, "values": {"volume_Å3_per_atom": 17.79, "density_g_per_cm3": 8.06, "formation_energy_eV_per_atom": -0.524, "band_gap_eV": 0.51, "least_direct_gap_eV": 0.82, "magnetic_order": "none"}, "structure": {"cell": {"a": 5.977}, "sites": [["Ru", "4a", 0, 0, 0], ["Se", "8c", 0.3805, 0.3805, 0.3805]], "relaxed_in": "r²SCAN", "starting_structure": "a measured one from the Crystallography Open Database", "before_relaxation": {"space_group": "Pa-3", "cell": {"a": 5.934}, "sites": [["Ru", "4a", 0, 0, 0], ["Se", "8c", 0.3807, 0.3807, 0.3807]]}}, "measured": ["Measured at an unlisted temperature: a = 5.934 Å (Lutz et al., Acta Crystallographica C, 1990; COD 9014395). The relaxed volume is 2.2% larger. In the measured cell, the relaxed fractional coordinates put every atom within 0.01 Å of its measured place."], "notes_on_the_results": {"notes": ["Relaxed RuSe₂: space group Pa-3, 12 atoms in the primitive cell, 17.79 Å³ per atom, 8.06 g/cm³", "Neighbours: Ru has 6 Se at 2.49 Å [RuSe₆ octahedron, angles 85 to 95°]. Se has 1 Se at 2.47 Å and 3 Ru at 2.49 Å.", "Formation energy: −0.524 eV per atom, from hcp Ru (space group P6_3/mmc) and trigonal Se (space group P3_121).", "Magnetism: no moments survive from a start with parallel spins.", "Band gap (r²SCAN): 0.51 eV, indirect, from a point near k = (0.41, 0, 0) to Γ. The least direct gap is 0.82 eV, at Γ. Here k is in the reciprocal axes of the conventional cell."]}, "run_times": {"this_calculation": ["ABINIT, r²SCAN single point, 3 runs (12 atoms): from 69 s (3×3×3 k-mesh, spin-polarised, light settings) to 73 s (128 k-points) on 16 vCPUs (Intel Xeon), summing to 3.6 min.", "The learned potential PET-OMat, finite-difference Hessian to precondition DFT's relaxation (12 atoms): 8 s on 4 vCPUs (Intel Xeon).", "ABINIT, r²SCAN relaxation (12 atoms, 54 k-points, 2 steps): 2.0 min on 16 vCPUs (Intel Xeon).", "ABINIT, r²SCAN single point with band energies (12 atoms, 108 k-points, bands at 81 k-points): 6.0 min on 16 vCPUs (Intel Xeon).", "Together these used 3.1 vCPU-hours."]}}